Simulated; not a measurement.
{"formula": "Pd4Zn5Al", "space_group": "C2/m", "property": "orbital make-up of the electronic states", "method": {"name": "r²SCAN, with Löwdin's projections of the states", "program": "our DFT code", "known_error": "In our tests on 61 crystals, our DFT code and VASP agreed within 0.05 eV on a centre and 1 point on a share nine times in ten, but another choice of orbitals often changes a share by 10 to 60% of itself, and typically moves a centre by 0.1 eV, or by 0.3 for an early metal's d and 0.7 for a metal's p."}, "notes": ["Our DFT code projects the states on free atoms' orbitals, made orthogonal by Löwdin's method, and our own script averages over energy, so counts and shares are approximate.", "A shell's centre is the mean energy of the middle 80% of its filled states, over all its element's atoms, and its marks are the means around their 10% and 90% points. Its count includes its share of the bonds, so a formally empty shell has one too.", "In our tests against measurement (in arXiv:1505.05245 and arXiv:2007.11150), r²SCAN put the d states of Zn and Cd 1.6 to 3.2 eV too high.", "Energies are from the Fermi level, and states are counted down to −12 eV, or −17 for Zn 3d and Al 3p. A shell may have gaps between its marks, so its centre is a mean and needn't be a level. Weight in a distant band can pull a mark far out, and the centre too.", "Densities of states are of both spins, and are converged to about 5%, except beside narrow peaks and in dips. Those at the Fermi level are averaged over about 0.1 eV, so beside a steep edge they take in its tail."], "caution": "Some of these results are doubtful; see the notes after them.", "values": {"filled_shells": {"Pd 4d": {"electrons_per_atom": 9.5, "centre_eV": -3.5, "lower_mark_eV": -5.6, "upper_mark_eV": -2.1}, "Zn 3d": {"electrons_per_atom": 10.0, "centre_eV": -7.67, "lower_mark_eV": -8.3, "upper_mark_eV": -6.9}, "Al 3p": {"electrons_per_atom": 2.8, "centre_eV": -3.92, "lower_mark_eV": -7.9, "upper_mark_eV": -0.6}}, "states_at_the_fermi_level_per_eV_per_atom": 0.28, "mean_states_per_eV_per_atom_in_ranges_from_the_fermi_level": {"−1.5 to 0 eV": 0.33, "−0.3 to 0 eV": 0.28, "0 to 0.3 eV": 0.28, "0 to 1.5 eV": 0.25}, "shares_at_the_fermi_level_percent": {"Pd 4d": 26, "Al 3p": 14, "Zn 3d": 1, "the rest": 58}, "states_at_the_fermi_level_per_eV_per_atom_of_its_element": {"Pd 4d": 0.18, "Zn 3d": 0.007, "Al 3p": 0.39}}, "structure": {"cell": {"a": 12.783, "b": 4.29, "c": 5.305, "beta": 105.32}, "sites": [["Pd", "4i", 0.1959, 0, 0.799], ["Pd", "4i", 0.4033, 0, 0.6008], ["Zn", "2a", 0, 0, 0], ["Zn", "4i", 0.2028, 0, 0.3032], ["Zn", "4i", 0.3979, 0, 0.0945], ["Al", "2c", 0, 0, 0.5]], "relaxed_in": "r²SCAN", "starting_structure": "a calculated one from the Alexandria database"}, "ground_state": {"method": "r²SCAN", "program": "our DFT code", "energy_above_hull_meV_per_atom": 48, "magnetic_order": "none"}, "notes_on_the_results": {"notes": ["Within 1.5 eV of the Fermi level the density of states, per eV and atom and averaged over about 0.1 eV, is highest (0.47) at −0.90 eV. It stays above half of that from −1.23 to +1.03 eV. Within 1.5 eV of the Fermi level it is lowest (0.17) at −1.35 eV.", "The rest of the states lies in shells that aren't named, such as most elements' outer s, or in no orbital, as between the atoms. At the Fermi level it is so large that the named shells are a poor description. Most metals' empty p shells aren't projected on, so their neighbours' counts and shares take in part of that weight."]}, "run_times": {"this_property": ["Our DFT code, r²SCAN single point with density of states (10 atoms, 567 k-points, 3,328-point k-mesh for the density of states): 61 s on 16 vCPUs (AMD EPYC)."]}}